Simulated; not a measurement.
{"formula": "Ti3Ga2Al3", "space_group": "Pmmm", "property": "Bader charges", "method": {"name": "r²SCAN, with Bader's analysis of the density", "program": "our DFT code", "known_error": "In our tests on over 100 crystals, our DFT code's and VASP's mean charges of an element differed by 0.01 e in the median, and by about 0.3 e at most, in perchlorates, where our DFT code's match a calculation with all the electrons."}, "notes": ["Sites are numbered by element in the order of the structure's list, and are given only where an element's atoms differ by 0.05 e or more.", "A Bader charge is not an oxidation state: in a salt it's usually smaller, and in an alloy it also counts how the atoms share the space.", "Our own script averages the atoms' charges, and gives any maximum of the density on a bond between two like atoms of a non-metal or metalloid to those atoms.", "Electrons between the atoms, as in an electride, count as an atom's unless the density has a maximum there."], "structure": {"cell": {"a": 3.878, "b": 4.006, "c": 8.016}, "sites": [["Ti", "1a", 0, 0, 0], ["Ti", "2s", 0.5, 0, 0.2652], ["Ga", "2r", 0, 0.5, 0.2399], ["Al", "1c", 0, 0, 0.5], ["Al", "1f", 0.5, 0.5, 0], ["Al", "1h", 0.5, 0.5, 0.5]], "relaxed_in": "r²SCAN", "starting_structure": "a calculated one from the Alexandria database"}, "values": {"mean_charges_e": {"Ti": 0.9, "Ga": -1.31, "Al": -0.02}, "charges_of_unlike_sites_e": {"Ti1": 0.86, "Ti2": 0.92, "Al1": -0.05, "Al2": 0.04, "Al3": -0.06}, "mean_basin_volumes_Å3": {"Ti": 12.3, "Ga": 20.9, "Al": 15.3}}, "ground_state": {"method": "r²SCAN", "program": "our DFT code", "energy_above_hull_meV_per_atom": 20, "magnetic_order": "none"}, "run_times": {"this_property": ["Our DFT code, r²SCAN single point with Bader charges (8 atoms, 700 k-points): 27 s on 4 vCPUs (AMD EPYC)."]}}